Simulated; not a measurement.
{"formula": "Cu2InBS4", "space_group": "I-4", "property": "band gap under pressure", "method": {"name": "r²SCAN, from cells of slightly less and more volume with the shape and atoms relaxed, at 0 K", "program": "dft", "known_error": "In our tests of r²SCAN on nine mostly stiff crystals without moments, the gap's dE/d ln V was on average 1.0 eV from the measured one and its dE/dP 7 meV per GPa, though a soft crystal's error per GPa can be many times that."}, "notes": ["The remaining notes are on the crystal's structure and ground state.", "r²SCAN puts Cu's and Ag's filled d levels too high, so such a compound's gap is typically 0.6 to 1.1 eV too narrow, and can close."], "structure": {"cell": {"a": 5.22, "c": 10.256}, "sites": [["Cu", "2a", 0, 0, 0], ["Cu", "2c", 0, 0.5, 0.25], ["In", "2b", 0, 0, 0.5], ["B", "2d", 0, 0.5, 0.75], ["S", "8g", 0.2027, 0.2654, 0.8564]], "relaxed_in": "r²SCAN", "starting_structure": "a calculated one, made by putting other elements into a structure from the Materials Project or the Crystallography Open Database and relaxing it with the learned potential PET-OMat"}, "values": {"gap_slope_with_pressure_meV_per_GPa": 58.9, "gap_slope_with_log_volume_eV": -5.42, "least_direct_gap_slope_with_log_volume_eV": -4.68, "hydrostatic_bulk_modulus_GPa": 92.0}, "ground_state": {"method": "r²SCAN", "program": "dft", "energy_above_hull_meV_per_atom": 27, "band_gap_eV": 1.56, "magnetic_order": "none"}, "notes_on_the_results": {"notes": ["With 2% less and more volume (steps of 0.02 in ln V), and the shape and atoms relaxed, the pressure changes by +1.93 and −1.75 GPa, which is a bulk modulus of 92.0 GPa. Each 1% of volume changes a by 0.37% and c by 0.26%.", "The r²SCAN gap changes by +106 meV when squeezed and by −111 meV when stretched, so dE/d ln V is −5.42 eV and dE/dP is 58.9 meV per GPa.", "The least direct gap changes by +91 meV when squeezed and by −96 meV when stretched, so its dE/d ln V is −4.68 eV and its dE/dP is 50.9 meV per GPa."]}, "run_times": {"this_property": ["r²SCAN relaxation in a fixed cell, 5 runs (8 atoms, 245 k-points): from 4 s (1 step) to 5 s (2 steps) on 16 vCPUs (AMD EPYC), summing to 24 s.", "r²SCAN single point with band energies, 3 runs (8 atoms, 75 k-points, bands at 26 k-points): 5 to 6 s each on 4 vCPUs (AMD EPYC), summing to 17 s.", "Together these used 7.5 vCPU-minutes."]}}